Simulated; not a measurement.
{"formula": "V4Cr2Zn3C3", "space_group": "C2/c", "property": "relaxed structure and formation energy", "method": {"name": "r²SCAN", "program": "dft", "known_error": "On magnetic metals in our tests, it missed measured formation enthalpies by 0.08 eV per atom and volumes by 2% on average. Its competing phases and elements may have used any of our builds. Put on one zero, their energies agreed within 0.13 meV per atom in nine of ten, but about one magnetic run in fifty ended in another state."}, "notes": ["A learned potential took the relaxation's first steps, and DFT finished it. No distortion of lower symmetry was looked for, except any that an order of spins or orbitals brings, so the crystal may be unstable against one.", "The hull is built from a list of measured and predicted phases of these elements, in the same method. Most of those were relaxed by a learned potential and then loosely by DFT, which in a few left the potential's cell as it was.", "In our tests the cohesive energies of 22 transition metals missed by 0.4 eV per atom on average, and a compound carries its elements' errors in proportion.", "The states at the Fermi level are averaged over about 0.1 eV.", "A label such as V1 counts that element's sites, in the structure's order.", "Our list of phases has no other structure of this formula, so none was compared.", "r²SCAN puts the magnetic metals Cr, Fe and Co too low in energy beside many of their compounds, so one that has been made can seem unstable, most of all where that element is among its competing phases. In our tests, the formation energies of CoSb, Co₂P, Zr₂Co, HfCo₂, FeGe, FeSi and Cr₃Si lay about 0.1 to 0.2 eV per atom above measured ones, but those of Pt's alloys with Cr or Fe (CrPt₃, FePt, FePt₃ and Fe₃Pt) lay about as far below.", "r²SCAN can give a metal moments that are too large, or that the real one lacks, and can choose the wrong order."], "values": {"formation_energy_eV_per_atom": -0.285, "energy_above_hull_meV_per_atom": 132, "cohesive_energy_eV_per_atom": 4.7, "band_gap_eV": 0.0, "states_at_fermi_level_per_eV_per_atom": 0.33, "unenhanced_sommerfeld_coefficient_mJ_per_K2_per_mol_of_atoms": 0.79, "density_g_per_cm3": 6.35, "volume_Å3_per_atom": 11.77, "magnetic_order": "antiferromagnetic", "kind_of_order_is_decided_in_this_method": true, "net_moment_μB_per_formula_unit": 0.0, "dimensions_of_bonding": 3, "is_polar": false, "nearest_neighbours_Å": {"V–C": 1.98, "Cr–C": 2.02, "V–Zn": 2.71}, "neighbours": {"V1 and V2": "3 C at 1.98 to 2.00 Å, 3 Zn at 2.71 to 2.73 Å, 5 V at 2.74 to 2.90 Å and 4 Cr at 2.77 to 2.90 Å", "Cr": "3 C (2 at 2.02 and 1 at 2.03 Å), 3 Zn (1 at 2.72 and 2 at 2.73 Å), 8 V at 2.77 to 2.90 Å and 1 Cr at 2.83 Å", "Zn1 and Zn2": "2 Cr at 2.72 to 2.73 Å, 4 V at 2.71 to 2.73 Å and 6 Zn at 2.84 to 3.00 Å [anticuboctahedron]", "C1 and C2": "4 V at 1.98 to 2.00 Å and 2 Cr at 2.02 to 2.03 Å [CV₄Cr₂ octahedron, angles 87 to 94°]"}, "lowest_mixture_of_other_formulas": [{"formula": "V6C5", "space_group": "P3_112", "share_of_atoms": 0.458, "formation_energy_eV_per_atom": -0.662, "structure_is_from": "the Materials Project"}, {"formula": "CrZn2", "space_group": "P6_3/mmc", "share_of_atoms": 0.375, "formation_energy_eV_per_atom": -0.114, "structure_is_by_analogy": true}, {"formula": "V2C", "space_group": "Pnma", "share_of_atoms": 0.125, "formation_energy_eV_per_atom": -0.572, "structure_is_by_analogy": true}, {"formula": "Cr", "share_of_atoms": 0.042}], "energy_above_that_mixture_meV_per_atom": 132}, "structure": {"cell": {"a": 8.682, "b": 5.001, "c": 13.332, "beta": 102.62}, "sites": [["V", "8f", 0.111, 0.0872, 0.0838], ["V", "8f", 0.2236, 0.0831, 0.4167], ["Cr", "8f", 0.0542, 0.4156, 0.9126], ["Zn", "4e", 0, 0.926, 0.25], ["Zn", "8f", 0.1729, 0.4136, 0.2503], ["C", "4c", 0.25, 0.25, 0], ["C", "8f", 0.0842, 0.2494, 0.5003]], "relaxed_in": "r²SCAN", "before_relaxation": {"source": "a calculated one from the Open Quantum Materials Database", "space_group": "C2/c", "cell": {"a": 8.696, "b": 5.026, "c": 13.2, "beta": 102.7}, "sites": [["V", "8f", 0.1115, 0.0829, 0.0851], ["V", "8f", 0.2217, 0.0834, 0.415], ["Cr", "8f", 0.0577, 0.4164, 0.9224], ["Zn", "4e", 0, 0.8935, 0.25], ["Zn", "8f", 0.1566, 0.4241, 0.2503], ["C", "4c", 0.25, 0.25, 0], ["C", "8f", 0.0835, 0.2498, 0.5]]}}, "notes_on_the_results": {"notes": ["Through its 3 C, each V shares edges with 2 V and 1 Cr, and corners with 5 V (V–C–V 92 to 180°) and 4 Cr. Through its 3 C, Cr shares edges with 2 V and 1 Cr, and corners with 8 V and 1 Cr (Cr–C–Cr 180°). That count leaves out Zn.", "The formation energy is relative to bcc V, antiferromagnetic bcc Cr, hcp Zn and graphite.", "The V₂C in the mixture lies 9 meV per atom below a measured form, which is in space group Pbcn (COD 1533881)."]}, "run_times": {"relaxation_and_ground_state": ["The learned potential PET-OMat, first guess at the structure, which DFT may not use (24 atoms): 11 s on 4 vCPUs (AMD EPYC).", "r²SCAN single point, 2 runs (24 atoms, 36 k-points, spin-polarised): 42 to 48 s each on 4 vCPUs (Intel Xeon).", "r²SCAN single point, 27 runs: from 6 s (24 atoms, 192 k-points, light settings) to 6.2 min (48 atoms, 96 k-points, spin-polarised, light settings) on 16 vCPUs, summing to 42 min.", "r²SCAN relaxation, 7 runs (spin-polarised): from 50 s (24 atoms, 120 k-points, 8 steps) to 6.7 min (48 atoms, 96 k-points, 6 steps) on 16 vCPUs, summing to 17 min.", "r²SCAN single point (24 atoms, 192 k-points, spin-polarised, light settings): 6.0 min on 32 vCPUs (Intel Xeon).", "r²SCAN single point with band energies (48 atoms, 150 k-points, bands at 150 k-points, spin-polarised): 4.2 min on 16 vCPUs (Intel Xeon).", "Together these used 20 vCPU-hours."]}}